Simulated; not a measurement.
{"formula": "SrGa2Al4", "space_group": "Cmmm", "property": "Bader charges", "method": {"name": "r²SCAN, with Bader's analysis of the density", "program": "our DFT code", "known_error": "In our tests on over 100 crystals, our DFT code's and VASP's mean charges of an element differed by 0.01 e in the median, and by about 0.3 e at most, in perchlorates, where our DFT code's match a calculation with all the electrons."}, "notes": ["Sites are numbered by element in the order of the structure's list, and are given only where an element's atoms differ by 0.05 e or more.", "A Bader charge is not an oxidation state: in a salt it's usually smaller, and in an alloy it also counts how the atoms share the space.", "Our own script averages the atoms' charges, and gives any maximum of the density on a bond between two like atoms of a non-metal or metalloid to those atoms.", "Electrons between the atoms, as in an electride, count as an atom's unless the density has a maximum there."], "values": {"mean_charges_e": {"Sr": 1.34, "Ga": -1.49, "Al": 0.41}, "charges_of_unlike_sites_e": {"Al1": 0.36, "Al2": 0.46}, "mean_basin_volumes_Å3": {"Sr": 19.1, "Ga": 27.6, "Al": 16.0}}, "structure": {"cell": {"a": 4.308, "b": 15.074, "c": 4.257}, "sites": [["Sr", "2a", 0, 0, 0], ["Ga", "4j", 0, 0.4128, 0.5], ["Al", "4i", 0, 0.3082, 0], ["Al", "4j", 0, 0.1872, 0.5]], "relaxed_in": "r²SCAN", "starting_structure": "a calculated one from the Alexandria database"}, "ground_state": {"method": "r²SCAN", "program": "our DFT code", "energy_above_hull_meV_per_atom": 69, "magnetic_order": "none"}, "run_times": {"this_property": ["Our DFT code, r²SCAN single point with Bader charges (7 atoms, 672 k-points): 24 s on 4 vCPUs (AMD EPYC)."]}}